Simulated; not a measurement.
{"formula": "K2PrBr5", "space_group": "Pnma", "property": "lattice thermal conductivity", "of": {"temperature_K": 600}, "method": {"name": "the phonons' Boltzmann equation with three-phonon, four-phonon and isotope scattering, and wave-like tunnelling between branches, on forces from r²SCAN+rVV10", "program": "Our DFT code, phono3py 4.13 and FourPhonon 1.3, with our own scripts for the force constants", "known_error": "In our tests near 300 K, some in PBEsol, crystals that were too anharmonic for this method or had imaginary modes came out at 0.3 to 4 times the measured value."}, "notes": ["The crystal is taken as perfectly ordered, and any mixing of its elements on one kind of site, as in a solid solution, would usually lower the conductivity, and greatly if their masses differ widely.", "An element's sites are numbered in the order in which the structure lists them.", "Wavevectors q are in the reciprocal axes of the conventional cell.", "Our tests of these vibrations against measurement had no crystal with a partly filled 4f shell in the core.", "The remaining notes are on the crystal's structure and ground state.", "Pr is calculated as trivalent, with its 4f electrons held in the core, so their moment and levels are left out. Its PAW file is pslibrary's, regenerated with an added f projector that was set by agreement with VASP.", "The gap in r²SCAN+rVV10 is usually too narrow, but the 4f levels that are left out, above all Pr's and Tb's, can really lie inside a wide gap, and make the real one narrower still."], "caution": "Some of these results are doubtful; see the notes after them.", "values": {"conductivity_W_per_m_K": null}, "structure": {"cell": {"a": 13.174, "b": 9.166, "c": 8.355}, "sites": [["K", "8d", 0.172, 0.0054, 0.0572], ["Pr", "4c", 0.0074, 0.25, 0.5816], ["Br", "4c", 0.0053, 0.25, 0.9378], ["Br", "4c", 0.1855, 0.25, 0.3684], ["Br", "4c", 0.2886, 0.25, 0.8345], ["Br", "8d", 0.0787, 0.5464, 0.6721]], "relaxed_in": "r²SCAN+rVV10", "starting_structure": "a calculated one from the Materials Project"}, "ground_state": {"method": "r²SCAN+rVV10", "program": "our DFT code", "energy_above_hull_meV_per_atom": 0, "magnetic_order_without_4f_moments": "none"}, "notes_on_the_results": {"notes": ["The conductivity isn't settled, since in displacements as large as thermal motion's at 600 K the cubic forces are 34.6% of the harmonic ones, and we trust force constants of the lattice at rest only up to 30%. The fitted force constants give no imaginary phonon.", "Its phonons' widths are on average 11.8% of their frequencies, where we trust this perturbation theory only up to 8%. Without four-phonon scattering, whose calculated rates are unsure once they are so high, the mean width would be 7.4%. The solution itself came to 0.38 W/(m K), as a mean over directions. That and the figures below may be far off, and count as no values. In our tests, crystals that were too anharmonic mostly came out at 0.4 to 0.9 times their measured conductivities, but CuI at 4 times. The force constants were fitted to the forces in 46 randomly displaced supercells, with Born charges found by perturbation theory in our DFT code with r²SCAN.", "By direction, the solution came to 0.33 W/(m K) along a, 0.48 along b and 0.34 along c.", "The heat capacity is 1.31 MJ/(m³ K). In displacements as large as classical thermal motion's, the cubic forces are 35% of the harmonic ones. The strongest bonds set that figure, which says little of a loosely held atom. Over all the modes, most of which carry little heat, the phonons' widths are on average 11.8% of their frequencies, and would be 7.4% without four-phonon scattering. Four-phonon collisions make 19% of the scattering of those that carry the heat.", "Half of the heat is carried by phonons below 24 cm⁻¹, and nine tenths below 83, in a spectrum that reaches 190. Half is carried by free paths of over 6.1 nm, in modes that hold 0.60% of the heat capacity. Half is carried by phonons that are faster than 1.5 km/s, and half by those that live longer than 3.3 ps. These medians follow whichever modes still carry the heat, so more scattering can raise them.", "By frequency, in steps of 20 cm⁻¹ from zero, the shares of the heat are 39, 39, 7, 5, 3, 1, 1 and 2%, with 3% above 160. By branch, counted from the lowest at each wavevector, the first 6 carry 27, 21, 21, 4, 4 and 2%, and the other 90 together 22%.", "These are the 8 modes with the largest shares of the heat on this mesh of 175 wavevectors, each with its number of equivalent wavevectors, its frequency, speed and lifetime, and their joint share: branch 3 at q = (0, 1/5, 0), ×2, 24 cm⁻¹, 3.0 km/s, 6.4 ps, 3.7%; branch 3 at q = (1/5, 0, 0), ×2, 14 cm⁻¹, 2.5 km/s, 13 ps, 3.3%; branch 1 at q = (1/5, 1/5, 1/7), ×8, 16 cm⁻¹, 1.4 km/s, 9.9 ps, 3.2%; branch 1 at q = (1/5, 0, 0), ×2, 7 cm⁻¹, 1.5 km/s, 33 ps, 2.8%; branch 3 at q = (1/5, 0, 1/7), ×4, 20 cm⁻¹, 2.5 km/s, 5.7 ps, 2.8%; branch 3 at q = (0, 0, 1/7), ×2, 16 cm⁻¹, 2.8 km/s, 7.5 ps, 2.8%; branch 2 at q = (0, 1/5, 1/7), ×4, 15 cm⁻¹, 1.6 km/s, 10 ps, 2.5%; branch 1 at q = (0, 0, 1/7), ×2, 8 cm⁻¹, 1.4 km/s, 28 ps, 2.5%. The modes nearest Γ also stand for the longer waves that the mesh misses, so their shares, and those of the lowest frequencies, depend on the mesh. The four-phonon rates are sampled at random, so the lifetime and share of a mode that is scattered mostly that way can be far off.", "It would be 12% higher without four-phonon scattering, the same with one isotope of each element, and the same by relaxation times, which treat every collision as resisting the flow. Tunnelling between modes gives 55% of it, or 0.21 W/(m K), which is left out of the shares of the heat above. Our own correction for the longest sound waves, which phono3py's mesh samples poorly, gives 8% of the conductivity. In grains of 100 nm, whose walls scatter every phonon, it is 0.36 W/(m K), or 95% as much. That includes 0.21 W/(m K) of tunnelling, which was calculated again with the walls' scattering added to the modes' widths. Of the heat in those grains, tunnelling aside, half is carried below 25 cm⁻¹ and nine tenths below 89, and the lowest three branches carry 66%. With tunnelling, the conductivity within such a grain is 0.31 W/(m K) along a, 0.46 along b and 0.32 along c. Tunnelling isn't calculated again for the mean values without four-phonon scattering and with one isotope of each element, but is held at 0.21 W/(m K).", "By the fitted force constants, the lowest optical mode at Γ is 34 cm⁻¹, moving the atoms mostly along c, with 65% of its kinetic energy on Br (35% on Br4 and 19% on Br1) and 32% on Pr; and the lowest mode of the waves that double the cell, at q = (1/2, 0, 0), is 18 cm⁻¹, moving the atoms mostly along c, with 64% of its kinetic energy on Br (27% on Br4 and 13% on Br1), 23% on Pr and 13% on K. Under 40 cm⁻¹ the fit can be off by tens of cm⁻¹, and can hide a weak instability. A mode can be low because its atoms are heavy, so these shares needn't show which atom is held most loosely.", "At 600 K its phonons are strongly damped. Heat then also shifts their frequencies, which is left out, and can change the value by a third or more. The 4f levels of Pr, which scatter phonons and hold heat in a real crystal, are left out.", "A separate calculation of its harmonic spectrum, by frozen waves, found no imaginary mode at its own wavevectors."]}, "run_times": {"this_property": ["Drawing of randomly displaced supercells: 2 s on 4 vCPUs (AMD EPYC).", "Our DFT code, r²SCAN+rVV10 single point, 50 runs: from 10 s (128 atoms, 1 k-point) to 52 s (160 atoms, 2 k-points) on 16 vCPUs, summing to 21 min.", "Our DFT code, r²SCAN DFPT permittivity and Born charges with their ground state (32 atoms, 12 k-points, 48-point k-mesh for the field's response in a reduced basis): 11 min on 16 vCPUs (AMD EPYC).", "phono3py and FourPhonon, phonon Boltzmann transport with three-phonon scattering and randomly sampled four-phonon processes, after a fit of force constants to given forces (32 atoms, 175 three-phonon q-points): 7.7 min on 16 vCPUs (AMD EPYC).", "Together these used 11 vCPU-hours."]}}